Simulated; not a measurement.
{"formula": "Ti5NbC4", "space_group": "C2/m", "property": "magnetic ground state among collinear orders", "method": {"name": "r²SCAN", "program": "dft", "known_error": "On metals with no moment on V to Ni or in an f shell in our tests, it told rightly whether a magnet has a net moment or is an antiferromagnet in 4 of 7, gave moments to 7 of 18 that have no magnetic order, and made weak magnets' moments several times too large. Its competing phases and elements may have used one too. Put on one zero, their energies agreed within 0.13 meV per atom in nine of ten, but about one magnetic run in fifty ended in another state."}, "notes": ["The moments are spins alone, and a site's is that within a sphere whose radius is about 0.4 of its atom's shortest bond.", "A label such as Ti1 counts that element's sites, in the structure's order.", "The polarisation is averaged over about 0.1 eV."], "caution": "Some of these results are doubtful; see the notes after them.", "values": {"magnetic_order": "ferromagnetic", "kind_of_order_is_decided_in_this_method": false, "net_moment_μB_per_formula_unit": 0.63, "magnetisation_T": 0.06, "site_moments_μB": {"Ti1": 0.07, "Ti2": 0.09, "Ti3": 0.05}, "spin_polarisation_at_fermi_level_percent": 23, "list_of_orders": [{"order": "parallel spins", "energy_meV_per_magnetic_atom": 0}, {"order": "no moments", "energy_meV_per_magnetic_atom": 1.4}]}, "structure": {"cell": {"a": 13.296, "b": 3.105, "c": 6.167, "beta": 104.83}, "sites": [["Ti", "2a", 0, 0, 0], ["Ti", "4i", 0.3331, 0, 0.1782], ["Ti", "4i", 0.335, 0, 0.6469], ["Nb", "2c", 0, 0, 0.5], ["C", "4i", 0.1723, 0, 0.5949], ["C", "4i", 0.4966, 0, 0.2393]], "relaxed_in": "r²SCAN", "starting_structure": "a calculated one from the Alexandria database"}, "ground_state": {"method": "r²SCAN", "program": "dft", "energy_above_hull_meV_per_atom": 75}, "notes_on_the_results": {"notes": ["By their coarse meshes of k-points, the list's energies can be several meV off.", "The magnetic order is undecided, since the lowest states are too close to rank with confidence. One of them has no moments, and the values are for another. DFT often gives a metal weak moments that the real one lacks, so this one's may not be real.", "No state is clearly lower than this one, of those found from seven collinear starts. The list's distances and energies, per Ti, are from rougher runs with fewer k-points, on the structure relaxed from parallel spins. With the two compared states relaxed and with the full k-points, the best other state lies 1.3 meV per Ti higher. One rougher run, whose opposed spins are slight within the atomic spheres, ended 0.2 meV per Ti below parallel spins, and isn't counted among the other states."]}}